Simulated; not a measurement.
{"formula": "V2FeGe", "space_group": "P2_1/m", "property": "relaxed structure and formation energy", "method": {"name": "r²SCAN", "program": "dft", "known_error": "On magnetic metals in our tests, it missed measured formation enthalpies by 0.08 eV per atom and volumes by 2% on average. Its competing phases and elements may have used any of our builds. Put on one zero, their energies agreed within 0.13 meV per atom in nine of ten, but about one magnetic run in fifty ended in another state."}, "notes": ["A learned potential took the relaxation's first steps, and DFT finished it. No distortion of lower symmetry was looked for, except any that an order of spins or orbitals brings, so the crystal may be unstable against one.", "The hull is built from a list of measured and predicted phases of these elements, in the same method. Most of those were relaxed by a learned potential and then loosely by DFT, which in a few left the potential's cell as it was.", "In our tests the cohesive energies of 22 transition metals missed by 0.4 eV per atom on average, and a compound carries its elements' errors in proportion.", "The states at the Fermi level are averaged over about 0.1 eV.", "A label such as V1 counts that element's sites, in the structure's order.", "The formation energy is relative to bcc V, ferromagnetic bcc Fe and diamond Ge.", "r²SCAN puts the magnetic metals Cr, Fe and Co too low in energy beside many of their compounds, so one that has been made can seem unstable, most of all where that element is among its competing phases. In our tests, the formation energies of CoSb, Co₂P, Zr₂Co, HfCo₂, FeGe, FeSi and Cr₃Si lay about 0.1 to 0.2 eV per atom above measured ones, but those of Pt's alloys with Cr or Fe (CrPt₃, FePt, FePt₃ and Fe₃Pt) lay about as far below.", "r²SCAN can give a metal moments that are too large, or that the real one lacks, and can choose the wrong order."], "values": {"formation_energy_eV_per_atom": -0.25, "energy_above_hull_meV_per_atom": 69, "cohesive_energy_eV_per_atom": 4.72, "band_gap_eV": 0.0, "states_at_fermi_level_per_eV_per_atom": 0.51, "unenhanced_sommerfeld_coefficient_mJ_per_K2_per_mol_of_atoms": 1.2, "density_g_per_cm3": 7.37, "volume_Å3_per_atom": 12.98, "magnetic_order": "ferrimagnetic", "kind_of_order_is_decided_in_this_method": true, "net_moment_μB_per_formula_unit": 2.22, "dimensions_of_bonding": 3, "is_polar": false, "nearest_neighbours_Å": {"V–Fe": 2.39, "V–Ge": 2.54}, "neighbours": {"V1": "4 Fe (1 at 2.39, 2 at 2.54 and 1 at 2.75 Å), 6 V (4 at 2.58 to 2.69 and 2 at 3.18 Å) and 4 Ge (1 at 2.70, 2 at 2.80 and 1 at 2.88 Å)", "V2": "4 Ge (1 at 2.54, 2 at 2.58 and 1 at 2.60 Å), 6 V (4 at 2.58 to 2.69 and 2 at 3.32 Å) and 4 Fe (3 at 2.75 and 1 at 2.82 Å)", "Fe": "8 V at 2.39 to 2.82 Å and 4 Ge (1 at 2.57, 2 at 2.59 and 1 at 2.69 Å) [anticuboctahedron]", "Ge": "8 V at 2.54 to 2.88 Å and 4 Fe (1 at 2.57, 2 at 2.59 and 1 at 2.69 Å) [anticuboctahedron]"}, "shortest_distances_of_other_pairs_Å": {"Fe–Fe": 3.49, "Ge–Ge": 3.5}, "lowest_mixture_of_other_formulas": [{"formula": "V5Ge3", "space_group": "I4/mcm", "share_of_atoms": 0.667, "formation_energy_eV_per_atom": -0.422, "structure_is_from": "the Materials Project"}, {"formula": "VFe3", "space_group": "Immm", "share_of_atoms": 0.333, "formation_energy_eV_per_atom": -0.115, "structure_is_from": "our own calculations"}], "energy_above_that_mixture_meV_per_atom": 69}, "structure": {"cell": {"a": 5.133, "b": 4.252, "c": 5.261, "beta": 115.26}, "sites": [["V", "2e", 0.1393, 0.25, 0.3705], ["V", "2e", 0.158, 0.25, 0.8677], ["Fe", "2e", 0.665, 0.25, 0.3499], ["Ge", "2e", 0.6487, 0.25, 0.8322]], "relaxed_in": "r²SCAN", "before_relaxation": {"source": "a calculated one from the Alexandria database", "space_group": "P2_1/m", "cell": {"a": 5.145, "b": 4.228, "c": 5.185, "beta": 114.33}, "sites": [["V", "2e", 0.1407, 0.25, 0.3737], ["V", "2e", 0.1535, 0.25, 0.866], ["Fe", "2e", 0.6613, 0.25, 0.3433], ["Ge", "2e", 0.6444, 0.25, 0.8287]]}}, "notes_on_the_results": {"notes": ["Another structure of this formula, one from the Materials Project in space group Ama2, is level with the crystal, and its volume is about 2% smaller."]}, "run_times": {"relaxation_and_ground_state": ["The learned potential PET-OMat, first guess at the structure, which DFT may not use (8 atoms): 13 s on 4 vCPUs (AMD EPYC).", "r²SCAN single point (8 atoms, 100 k-points, spin-polarised): 52 s on 4 vCPUs (Intel Xeon).", "r²SCAN single point, 2 runs (8 atoms, spin-polarised, light settings): 37 s (360 k-points) and 38 s (420 k-points) on 16 vCPUs (Intel Xeon).", "r²SCAN relaxation, 3 runs (spin-polarised): from 29 s (8 atoms, 360 k-points, 8 steps) to 43 s (16 atoms, 180 k-points, 7 steps) on 16 vCPUs (Intel Xeon), summing to 1.8 min.", "r²SCAN single point (8 atoms, 420 k-points, light settings): 14 s on 4 vCPUs (Intel Xeon).", "r²SCAN single point, 53 runs (spin-polarised): from 10 s (8 atoms, 420 k-points, light settings) to 74 s (16 atoms, 240 k-points, light settings) on 16 vCPUs, summing to 24 min.", "r²SCAN single point with band energies (8 atoms, 840 k-points, bands at 589 k-points, spin-polarised): 76 s on 16 vCPUs (Intel Xeon).", "Together these used 7.7 vCPU-hours."]}}